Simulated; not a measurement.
{"material": "amorphous Zr₅₁Al₂₈Si₂₁", "nominal_atomic_percent": {"Al": 28.0, "Si": 21.0, "Zr": 51.0}, "how_its_cells_were_made": "The learned potential PET-MAD-S 1.6 cooled 6 melts of about 100 atoms (starting temperature 2400 to 2800 K) at 26 to 31 K/ps, with its pressure corrected to DFT's, to 45% of their starting temperature, and then to 300 K in a few ps. VASP, in r²SCAN at one k-point, without spin, then relaxed each glass's atoms and volume at 0 K. So fast a quench leaves more disorder than a real glass has, and the composition may really crystallise or unmix.", "cell": "Number 4 of 6. One cell's values scatter about the glass's.", "atoms_in_the_cell": {"Al": 28, "Si": 21, "Zr": 51}, "structure": {"method": "A learned potential's quench, relaxed in r²SCAN by VASP.", "cubic_cell_side_angstrom": 12.437, "positions_angstrom": {"Al": [[6.42, 7.16, 4.69], [10.17, 0.82, 5.33], [5.59, 5.78, 6.66], [10.46, 4.06, 8.87], [9.38, 8.27, 7.54], [11.51, 7.38, 3.09], [4.33, 0.42, 3.99], [12.43, 11.64, 9.5], [2.57, 2.43, 3.28], [2.33, 4.69, 2.04], [4.74, 10.45, 12.43], [2.17, 9.86, 0.47], [6.66, 0.93, 9.14], [5.82, 4.27, 11.84], [2.59, 0.55, 8.41], [11.25, 12.27, 2.92], [11.0, 10.22, 7.83], [7.88, 3.64, 1.07], [12.19, 5.13, 1.43], [4.28, 0.41, 10.98], [0.42, 9.82, 2.56], [9.05, 6.23, 9.47], [8.7, 12.13, 3.36], [3.81, 3.92, 7.18], [1.68, 5.76, 12.02], [4.87, 1.23, 7.13], [4.9, 2.88, 5.06], [10.33, 3.48, 0.41]], "Si": [[7.49, 1.74, 2.54], [12.38, 1.85, 4.3], [0.47, 3.55, 11.8], [1.83, 9.86, 5.01], [1.35, 7.01, 5.79], [0.15, 1.6, 8.35], [0.63, 7.05, 9.95], [6.6, 5.62, 1.96], [3.66, 5.27, 10.55], [1.34, 4.72, 6.63], [3.94, 8.99, 8.3], [4.63, 7.63, 3.1], [9.99, 5.04, 4.71], [8.53, 0.61, 10.67], [5.88, 8.32, 11.65], [8.84, 2.92, 5.9], [6.52, 11.39, 7.02], [9.7, 8.04, 0.41], [10.25, 11.5, 10.91], [0.68, 9.42, 10.78], [7.69, 8.44, 9.84]], "Zr": [[6.39, 10.08, 4.49], [8.24, 3.38, 10.49], [3.71, 10.15, 2.93], [5.96, 6.32, 9.57], [6.23, 11.85, 1.98], [7.27, 4.31, 4.24], [8.51, 5.53, 6.89], [2.71, 10.86, 10.09], [11.13, 1.8, 10.67], [1.21, 9.02, 7.98], [11.75, 8.99, 5.34], [8.05, 10.28, 12.06], [11.46, 3.21, 6.43], [12.24, 11.46, 0.2], [0.22, 11.98, 6.47], [7.05, 8.33, 1.92], [8.46, 10.82, 8.9], [6.75, 3.3, 7.56], [3.24, 3.11, 12.28], [4.33, 6.39, 0.72], [1.55, 12.24, 3.76], [3.85, 8.17, 5.64], [9.08, 7.71, 4.75], [5.68, 10.48, 9.72], [7.03, 1.0, 5.19], [3.46, 5.26, 4.62], [0.02, 7.89, 0.44], [5.15, 3.18, 2.22], [4.53, 2.87, 9.57], [9.48, 0.71, 0.77], [0.26, 1.96, 1.5], [10.54, 8.69, 10.32], [1.95, 7.42, 3.03], [1.52, 1.17, 11.02], [3.09, 0.24, 1.18], [3.77, 11.13, 6.46], [1.3, 3.94, 9.26], [6.45, 1.44, 12.28], [9.86, 9.72, 2.48], [9.06, 10.7, 5.82], [7.8, 6.42, 11.96], [9.47, 5.81, 2.05], [2.95, 6.4, 8.1], [2.03, 2.05, 6.11], [0.28, 4.8, 4.17], [9.54, 1.26, 8.05], [3.2, 8.07, 10.8], [6.53, 8.63, 7.23], [11.68, 6.37, 7.64], [9.99, 2.77, 3.24], [11.17, 5.59, 11.23]]}}, "density": {"method": "The volume that VASP's r²SCAN gave after the learned potential's quench.", "known_error": "Against 31 measured amorphous metals it was 3% high on average, and its root-mean-square error in a change was 9%.", "g_per_cm3": 5.18}, "resistivity": {"method": "Calculated by the Kubo–Greenwood formula, in r²SCAN without spin, by our plane-wave PAW DFT code, at 500 eV on a shifted 3×3×3 mesh. The formula's delta function is broadened to a half-width of 0.1 eV at 1/e of its height. The conductivity is averaged over the axes. The structure is VASP's relaxed one, with no thermal motion, so the temperature enters only by the Fermi function. Spin–orbit coupling, localisation beyond the cell, and a real sample's impurities, voids and surfaces are left out.", "known_error": "It narrowly missed our bar on 93 measured amorphous metals with under 40% of Mn, Fe and Co. It was about 10% low on average, and the root-mean-square error of the logarithm was 26% (32% among films), against 53% for one constant. By a split made afterwards, the 71 that are based on transition metals give 21% against 28%, with 83% of clearly different pairs in the right order, where our bar is 85%. All ten that measure over 300 µΩ cm came out at 0.4 to 0.7 of that. Only one of the 93 held nitrogen, and none was a boride or phosphide of an early transition metal.", "at_300_k_microohm_cm": 231.0, "at_other_broadenings_microohm_cm": {"0.05 eV": 219.0, "0.2 eV": 227.0, "0.4 eV": 208.0}, "notes_on_the_results": {"cautions": ["The ten checked alloys that were calculated at over 200 µΩ cm came out at 0.5 to 1.4 of their measured values, and mostly too low."]}}, "density_of_states": {"method": "Our sums over the same levels, in r²SCAN without spin, by our plane-wave PAW DFT code, each broadened by exp(−x²/s²) with s = 0.15 eV, and counting both spins.", "known_error": "It wasn't checked against measurements. A measured Sommerfeld coefficient is larger than the bare one, by the electrons' coupling to vibrations and spins.", "at_the_fermi_level_per_ev_and_atom": 0.59}, "run_times": ["r²SCAN ground state and Kubo–Greenwood sums in our DFT code (100 atoms): 145 s on 16 vCPUs (AMD EPYC)."]}